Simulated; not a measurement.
{"material": "amorphous Al₆₀Zr₂₉Lu₁₁ oxide", "nominal_atomic_percent": {"Al": 22.68, "Lu": 4.16, "O": 62.19, "Zr": 10.96}, "how_its_cells_were_made": "The learned potential PET-MAD-S 1.6 cooled 6 melts of about 100 atoms (starting temperature 3400 to 3900 K) at 76 to 87 K/ps, with its pressure corrected to DFT's, to 45% of their starting temperature, and then to 300 K in a few ps. VASP, in r²SCAN+rVV10 without spin, then relaxed each glass's atoms and volume at 0 K. Springs kept the hot anions from pairing. So fast a quench leaves more disorder than a real glass has, and the composition may really crystallise or unmix.", "cell": "Number 5 of 6. One cell's values scatter about the glass's.", "atoms_in_the_cell": {"Al": 23, "Lu": 5, "O": 64, "Zr": 11}, "structure": {"method": "A learned potential's quench, last relaxed in r²SCAN+rVV10 by our DFT code.", "cubic_cell_side_angstrom": 10.593, "positions_angstrom": {"Al": [[5.51, 7.2, 10.31], [0.41, 9.34, 0.14], [0.49, 8.88, 4.89], [5.87, 3.33, 5.09], [8.02, 7.19, 7.15], [0.66, 2.36, 9.0], [8.71, 2.65, 3.69], [1.37, 6.83, 1.39], [3.22, 1.24, 10.17], [3.26, 8.78, 10.45], [9.17, 0.75, 6.48], [5.85, 4.79, 1.39], [2.41, 10.09, 2.29], [5.53, 8.96, 7.87], [7.65, 5.76, 4.4], [1.91, 6.9, 5.9], [8.94, 3.46, 0.6], [4.09, 1.62, 7.23], [7.95, 4.77, 8.6], [6.46, 0.74, 6.09], [9.95, 3.37, 6.47], [10.39, 0.12, 3.09], [2.19, 4.42, 7.16]], "Lu": [[3.24, 4.52, 10.03], [2.17, 2.15, 4.85], [1.33, 10.06, 7.71], [0.28, 5.12, 3.84], [4.99, 5.99, 6.76]], "O": [[4.51, 8.04, 6.76], [9.68, 9.14, 3.71], [1.7, 8.57, 1.27], [7.73, 1.02, 7.54], [1.74, 5.96, 10.48], [5.78, 1.05, 1.28], [1.9, 3.77, 3.11], [3.71, 5.02, 8.05], [5.69, 2.33, 6.52], [2.96, 0.48, 6.27], [3.33, 10.4, 0.58], [0.39, 1.73, 3.69], [1.43, 6.13, 7.37], [5.29, 0.49, 4.61], [5.25, 10.52, 7.15], [8.88, 4.53, 4.36], [9.04, 2.24, 5.44], [10.37, 10.02, 6.19], [10.21, 10.01, 9.17], [6.92, 6.01, 7.86], [10.51, 2.7, 10.56], [10.16, 7.5, 10.43], [2.96, 1.22, 2.85], [1.87, 8.85, 9.38], [0.89, 3.95, 5.76], [8.75, 0.95, 2.84], [3.73, 9.17, 3.26], [2.61, 2.67, 0.4], [0.75, 0.29, 1.45], [1.92, 1.12, 8.98], [7.7, 6.88, 2.98], [10.43, 6.22, 2.05], [1.36, 9.94, 3.77], [4.74, 8.42, 9.3], [7.99, 2.01, 0.19], [8.11, 7.14, 5.44], [6.81, 9.33, 2.47], [9.73, 3.38, 2.23], [6.83, 2.66, 3.78], [7.24, 8.64, 7.77], [4.65, 3.63, 1.89], [7.59, 4.66, 1.34], [6.2, 5.04, 5.19], [5.18, 5.49, 10.49], [10.36, 1.91, 7.51], [7.13, 10.26, 9.89], [5.3, 5.94, 2.67], [3.2, 5.78, 5.35], [9.11, 5.03, 10.06], [4.22, 3.16, 4.43], [4.33, 7.8, 0.93], [4.54, 1.65, 9.03], [2.96, 2.89, 6.79], [9.18, 9.45, 0.85], [0.53, 7.05, 4.82], [5.74, 8.28, 4.64], [9.33, 4.62, 7.52], [1.3, 4.0, 8.7], [2.44, 6.27, 2.65], [7.83, 10.44, 5.43], [7.24, 7.44, 10.58], [9.45, 7.34, 8.09], [6.89, 3.53, 8.99], [2.08, 8.65, 5.98]], "Zr": [[0.19, 5.99, 8.98], [7.78, 8.86, 4.23], [3.63, 4.93, 3.4], [4.02, 9.51, 5.31], [6.7, 1.62, 9.17], [1.02, 2.4, 1.77], [7.67, 0.23, 1.26], [8.61, 8.88, 9.44], [4.94, 1.72, 2.87], [8.65, 6.5, 1.18], [5.28, 8.01, 2.7]]}}, "density": {"method": "The volume that VASP's r²SCAN+rVV10 gave after the learned potential's quench.", "known_error": "It was 4% from the measured density (root mean square) in 45 oxide glasses and dense films.", "g_per_cm3": 4.92}, "thermal_conductivity": {"method": "Calculated by the harmonic theory of Allen and Feldman, in r²SCAN+rVV10 without spin, by our plane-wave PAW DFT code. That relaxed the cell's atoms again at its volume, to 0.003 eV/Å, and found its force constants by perturbation theory, at 500 eV and Γ. They were interpolated to 4×4×4 wavevectors, with the long-ranged forces of the Born charges. A mode's diffusivity sums its couplings to the others by the heat flux, and we gave that sum's delta function a Gaussian's standard deviation of 1.3 meV, which is four spacings of the lower half of the modes. The modes have Bose–Einstein statistics, and the structure is frozen at every temperature. Anharmonicity, the long free paths of sound waves, any electrons' heat and a film's interfaces are left out.", "known_error": "It usually reads low, and it failed its check on films. For about 55 bulk oxide glasses at room temperature, it gave a median 0.8 of the measured value, and 0.65 to 1.1 for eight in ten. About a quarter of those were measured as diffusivities, which we multiplied by our own heat capacities. For 19 oxide and nitride films the median was 0.8 too, but that range was 0.5 to 1.6, and it predicted the changes between one laboratory's films no better than assuming none. In–Zn and In–Ga–Zn oxides read 0.45 to 0.75, and no oxide of Hf or Zr could be checked. Other temperatures are nearly unchecked, and the cold values can be much lower still, as Si₃N₄'s was at 100 K.", "at_300_k_w_per_m_k": 1.05, "along_x_y_and_z_at_300_k_w_per_m_k": [1.08, 1.03, 1.03], "by_temperature_w_per_m_k": {"100 K": 0.445, "150 K": 0.665, "200 K": 0.834, "250 K": 0.958, "300 K": 1.05, "400 K": 1.16, "500 K": 1.23, "600 K": 1.27}}, "dielectric_response": {"method": "Perturbation theory in r²SCAN+rVV10 by our DFT code, on a shifted 2×2×2 mesh, with the ions' part from the harmonic modes at Γ. One soft mode can dominate that part in a cell.", "known_error": "These weren't themselves checked against measurements. In 356 oxide cells both constants were a median 2% above those of a method in VASP, whose static constant erred by about 25% against measured oxides. That one was 1.6 to 1.8 times too high for five of nine films with much La or Zr, and only 0.4 to 0.6 of the four highest measured constants, those of Nb₂O₅, SrTa₂O₆, LaLuO₃ and a bismuth borate.", "electronic_dielectric_constant": 3.59, "static_dielectric_constant": 13.3, "mean_born_charges_e": {"Al": 2.92, "Lu": 3.66, "O": -2.16, "Zr": 4.78}}, "run_times": ["r²SCAN+rVV10 relaxation, perturbation theory with a field and Allen–Feldman sums in our DFT code (103 atoms): 502 s on 16 vCPUs (AMD EPYC)."]}